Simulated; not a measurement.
{"formula": "Y6PtSn2", "space_group": "P-62m", "property": "plasma frequency and Fermi velocity", "method": {"name": "r²SCAN", "program": "The DFT code and BoltzTraP2 26.3.1", "known_error": "In our tests on 28 metals, its plasma frequencies missed the measured ones by 13% in the median and were mostly too high, most of all in the magnets Fe and FeSn, at 1.7 and 2.6 times the measured."}, "notes": ["BoltzTraP2 interpolated the bands from 192 irreducible k-points. The sums over the Fermi surface are at 300 K, without spin–orbit coupling. The plasma frequency is Drude's, unscreened. All electrons are taken to have one mean free path λ, which isn't calculated. Correlations that make electrons heavier are left out.", "These are the figures of the magnetic order that is given, and can change much with that order.", "The remaining notes are on the crystal's structure and ground state.", "r²SCAN can give a metal moments that are too large, or that the real one lacks, and can choose the wrong order."], "values": {"plasma_frequency_eV": 2.33, "rms_fermi_velocity_1e5_m_per_s": 3.3, "resistivity_times_mean_free_path_1e-16_ohm_m2": 32.2, "lowest_plasma_frequency_eV": 1.28, "highest_plasma_frequency_eV": 3.61, "resistivity_times_mean_free_path_along_best_axis_1e-16_ohm_m2": 14.3, "resistivity_times_mean_free_path_along_worst_axis_1e-16_ohm_m2": 84.8, "spin_polarisation_of_current_percent": 16}, "structure": {"cell": {"a": 8.384, "c": 4.128}, "sites": [["Y", "3f", 0.4023, 0, 0], ["Y", "3g", 0.7549, 0, 0.5], ["Pt", "1a", 0, 0, 0], ["Sn", "2d", "1/3", "2/3", 0.5]], "relaxed_in": "r²SCAN", "starting_structure": "a calculated one from the Alexandria database"}, "ground_state": {"method": "r²SCAN", "program": "dft", "energy_above_hull_meV_per_atom": 35, "magnetic_order": "ferromagnetic"}, "notes_on_the_results": {"notes": ["The plasma frequency is 1.28 eV in the ab plane and 3.61 along c, with a root mean square of 2.33.", "The resistivity times λ is 84.8 × 10⁻¹⁶ Ω m² in the ab plane and 14.3 along c, with a harmonic mean of 32.2.", "The mean plasma frequency is 1.78 eV for the majority spin and 1.51 eV for the minority spin, which add in squares. In these sums the two spins have 0.43 and 0.10 states per eV and atom, with root-mean-square velocities of 2.79 and 4.94 × 10⁵ m/s. With one relaxation time, the current's spin polarisation is 16%, in favour of the majority spin."]}, "run_times": {"this_property": ["r²SCAN single point with band energies, 5 runs (9 atoms, 432 k-points, spin-polarised): from 15 s (bands at 42 k-points) to 64 s (bands at 320 k-points) on 16 vCPUs, summing to 2.7 min.", "BoltzTraP2, band interpolation and Boltzmann transport, 3 runs (9 atoms): from 5 s (13 bands, 42 irreducible k-points) to 7 s (14 bands, 192 irreducible k-points) on 4 vCPUs (AMD EPYC), summing to 18 s.", "Together these used 44 vCPU-minutes."]}}